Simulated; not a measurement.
{"formula": "C10H28Cl2N2O2S2", "space_group": "P-1", "property": "Bader charges", "method": {"name": "r²SCAN+rVV10, with Bader's analysis of the density", "program": "our DFT code", "known_error": "In our tests on over 100 crystals, our DFT code's and VASP's mean charges of an element differed by 0.01 e in the median, and by about 0.3 e at most, in perchlorates, where our DFT code's match a calculation with all the electrons."}, "notes": ["Sites are numbered by element in the order of the structure's list, and are given only where an element's atoms differ by 0.05 e or more.", "A Bader charge is not an oxidation state: in a salt it's usually smaller, and in an alloy it also counts how the atoms share the space.", "Our own script averages the atoms' charges, and gives any maximum of the density on a bond between two like atoms of a non-metal or metalloid to those atoms.", "The remaining notes are on the crystal's structure and ground state.", "In a crystal of molecules, the gap in r²SCAN+rVV10 was typically 35 to 45% narrower than by G₀W₀ in our tests."], "values": {"mean_charges_e": {"C": -0.02, "H": 0.15, "O": -1.35, "N": -1.17, "S": 1.27, "Cl": -0.78}, "charges_of_unlike_sites_e": {"C1": 0.32, "C2": 0.0, "C3": -0.22, "C4": 0.01, "C5": -0.23, "H1": 0.01, "H2": 0.1, "H3": 0.05, "H4": 0.07, "H5": 0.48, "H6": 0.09, "H7": 0.03, "H8": 0.52, "H9": 0.08, "H10": 0.47, "H11": 0.01, "H12": 0.03, "H13": 0.09, "H14": 0.09}, "mean_basin_volumes_Å3": {"C": 9.1, "H": 5.5, "O": 17.7, "N": 12.7, "S": 17.3, "Cl": 33.9}}, "structure": {"cell": {"a": 5.778, "b": 7.952, "c": 9.388, "alpha": 90.21, "beta": 78.66, "gamma": 75.34}, "sites": [["C", "2i", 0.0743, 0.3189, 0.4511], ["C", "2i", 0.1103, 0.5519, 0.6165], ["C", "2i", 0.1182, 0.7222, -0.0006], ["C", "2i", 0.2516, 0.4039, 0.5045], ["C", "2i", 0.4197, 0.7337, 0.1822], ["H", "2i", 0.0144, 0.5001, 0.7121], ["H", "2i", -0.032, 0.7938, 0.0849], ["H", "2i", 0.0213, 0.7381, 0.4573], ["H", "2i", 0.0741, 0.7494, 0.8931], ["H", "2i", 0.0869, 0.1012, 0.3266], ["H", "2i", 0.1667, 0.5827, 0.0158], ["H", "2i", 0.234, 0.6183, 0.6532], ["H", "2i", 0.2923, 0.2143, 0.2481], ["H", "2i", 0.2518, 0.7949, 0.2603], ["H", "2i", 0.3476, 0.0899, 0.3868], ["H", "2i", 0.3552, 0.4547, 0.4116], ["H", "2i", 0.3825, 0.3064, 0.5505], ["H", "2i", 0.4278, 0.2221, 0.7931], ["H", "2i", 0.455, 0.592, 0.1784], ["O", "2i", 0.4093, 0.3092, 0.1005], ["N", "2i", 0.2098, 0.1703, 0.3456], ["S", "2i", 0.3759, 0.8058, 1.0063], ["Cl", "2i", 0.2202, 0.993, 0.6748]], "relaxed_in": "r²SCAN+rVV10", "starting_structure": "a measured one from the Crystallography Open Database"}, "ground_state": {"method": "r²SCAN+rVV10", "program": "our DFT code", "energy_above_hull_meV_per_atom": 99, "magnetic_order": "none"}, "notes_on_the_results": {"notes": ["The remaining notes are on the crystal's structure and ground state.", "Its volume ends 7% smaller than in the measured structure from which it began. The calculation leaves out thermal and zero-point expansion."]}, "run_times": {"this_property": ["Our DFT code, r²SCAN+rVV10 single point with Bader charges (46 atoms, 96 k-points): 28 s on 16 vCPUs (Intel Xeon)."]}}